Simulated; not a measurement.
{"material": "Cu₃Au(111) on Zr-ended SrZrO₃(101) (orthorhombic perovskite structure)", "family": "metal films on oxides and halides", "design": {"metal": "Cu3Au(111)", "substrate": "SrZrO3(101):Zr"}, "interface": "Cu₃Au(111) on Zr-ended SrZrO₃(101) (orthorhombic perovskite structure)", "metal_structure": "L1₂", "model": "A clean film on a clean face, at 0 K. It is strained to a common cell with at least six of its atoms to a layer, and never to a smaller one or a multiple of that, even where the two lattices match, so it usually meets the face at many different sites. The work of adhesion is the work to part them, or twice the metal's surface energy if that is less. The contact angle follows from it by the Young–Dupré equation.", "method": "r²SCAN+rVV10 with PAW at 450 eV, in the DFT code. The learned potential PET-MAD searched for the face's reconstruction and the film's placing, and DFT relaxed the lowest that it found, with the ceramic's lower half held and the film's outer layers rigid. There is no dipole correction. Each material's crystal and surface energy, and an insulator's band edges, were calculated once beforehand, and aren't among this design's timed runs.", "check_against_measurements": {"summary": "The work of adhesion was compared with published wetting, mostly read at second hand (Harding 1970, Ogino 1973, Li 1992, Gladkikh 2015, and others). Nearly all is of liquid drops, whose works were divided by 0.78, the median ratio of the liquids' measured tensions to the calculated surface energies. On 46 pairs, changes were 0.73 J/m² off, against 0.84 for predicting none, but changes of substrate alone were no better than predicting none, and Fe, Co and Ni on silica came out about 1 J/m² too low. So the least change is supported only for a change of metal. A single contact angle, fitted to all pairs, does better, at 0.60. Pairs that reacted in the laboratory were left out, though some are allowed here, such as Ti on MgO. The angle was not scored, and the height and the barrier are unchecked. Three pairs that were found later, on Y₂O₃ and BaTiO₃, were missed by 0.4 to 0.6 J/m², and leave those figures nearly as they are. Only 16 of the listed crystals were compared, so the rest are unchecked, as are films of Sb, Bi and compounds.", "properties": {"work of adhesion": {"bar": "missed, with an error in a change of 0.73 J/m² where at most 0.45 was allowed, and 73% of signs right where 80% were needed", "least_change_taken_as_resolved": "0.8 J/m²"}}, "failed": {"a work of adhesion's change between two substrates": "an error in a change of 0.68 J/m², against a bar of 0.45 and 0.60 for predicting no change"}}, "known_limit": "The work to part is the strained film's, while the metal's surface energy is the unstrained one. The contact angle, the cap on the work of adhesion and any interface energy therefore mix the two, and may be biased where the strain changes the film's area by over 5%, as it does in this cell. The size of that bias wasn't calculated.", "warnings": ["This face's ending names its highest atoms, or an ionic crystal's highest cation, which needn't make up its whole outer plane.", "To fit the cell, the film is strained by over 7% in one direction, far more than a thick film would hold. The work to part is that strained film's, while the metal's surface energy, which sets the contact angle and caps the work of adhesion, is the unstrained one.", "The film is perfectly ordered, and none of its elements is let gather at a face. Its contact angle is only formal."], "caution": "Some of these results are doubtful; see the notes after them.", "work_of_adhesion_J_per_m2": 1.2, "work_to_part_J_per_m2": 1.2, "work_to_part_before_sides_relax_J_per_m2": 1.72, "work_to_part_by_PET_MAD_J_per_m2": 0.8, "given_back_as_sides_relax_J_per_m2": {"film": 0.24, "ceramic": 0.28}, "contact_angle_degrees": 105, "metal_surface_energy_J_per_m2": 1.63, "ceramic_surface_energy_mean_of_both_faces_J_per_m2": 1.44, "first_layer_above_highest_ceramic_atom_angstrom": 2.24, "first_layer_to_nearest_ceramic_atom": {"Au–Sr": {"least_angstrom": 4.96, "mean_angstrom": 5.28, "film_atoms": 6, "film_atoms_near_the_least": 2, "near_means_within_angstrom": 0.35}, "Au–O": {"least_angstrom": 2.74, "mean_angstrom": 3.15, "film_atoms": 6, "film_atoms_near_the_least": 3, "near_means_within_angstrom": 0.35}, "Au–Zr": {"least_angstrom": 2.96, "mean_angstrom": 3.13, "film_atoms": 6, "film_atoms_near_the_least": 4, "near_means_within_angstrom": 0.35}, "Cu–Sr": {"least_angstrom": 3.86, "mean_angstrom": 4.76, "film_atoms": 18, "film_atoms_near_the_least": 4, "near_means_within_angstrom": 0.35}, "Cu–O": {"least_angstrom": 1.97, "mean_angstrom": 2.8, "film_atoms": 18, "film_atoms_near_the_least": 7, "near_means_within_angstrom": 0.35}, "Cu–Zr": {"least_angstrom": 2.96, "mean_angstrom": 3.28, "film_atoms": 18, "film_atoms_near_the_least": 11, "near_means_within_angstrom": 0.35}}, "in_the_top_angstrom_of_a_cell_of_the_bare_face": "8 O and 4 Zr", "area_angstrom2": 134.3, "film_principal_strains": [0.0387, -0.0988], "angle_as_laid_between_film_shortest_in_plane_bond_and_face_shortest_repeat_degrees": 0.0, "k_mesh": [3, 2, 1], "electron_barrier_with_HSE06_edges_eV": 2.17, "ceramic_HSE06_gap_on_its_mesh_eV": 5.34, "barrier_range_over_the_middle_atoms_eV": 0.5, "barrier_definition": "The bulk's HSE06 conduction edge, lined up on the electrostatic potential at the slab's middle atoms, less the slab's r²SCAN+rVV10 Fermi level. The range is the span of those atoms' line-ups. That span is between single sites of a thin, relaxed slab, and isn't the mean's error. In 173 test designs the innermost atoms alone moved the mean by at most about 0.25 eV.", "bulk_HSE06_and_r2SCAN_edges_seconds_on_16_CPUs": 61, "crystals": ["SrZrO₃ is indexed in Pnma, with a = 5.824 Å, b = 8.187 Å, c = 5.776 Å, as DFT relaxed it. It started from the Crystallography Open Database's entry 1528398, which PET-MAD relaxed first.", "Cu₃Au is indexed in Pm-3m, with a = 3.716 Å, as DFT relaxed it. It started from the Crystallography Open Database's entry 9013496, which PET-MAD relaxed first."], "structure_relaxed_by_PET_MAD": {"cell_angstrom": [[-8.203, 0.0, 0.0], [0.0, -16.375, 0.0], [0.0, 0.0, 26.424]], "elements": ["Sr", "Sr", "Sr", "Sr", "O", "O", "O", "O", "O", "O", "O", "O", "Sr", "Sr", "Sr", "Sr", "O", "O", "O", "O", "O", "O", "O", "O", "Zr", "Zr", "Zr", "Zr", "Zr", "Zr", "Zr", "Zr", "O", "O", "O", "O", "O", "O", "O", "O", "Sr", "Sr", "Sr", "Sr", "O", "O", "O", "O", "O", "O", "O", "O", "Sr", "Sr", "Sr", "Sr", "O", "O", "O", "O", "O", "O", "O", "O", "Zr", "Zr", "Zr", "Zr", "Zr", "Zr", "Zr", "Zr", "O", "O", "O", "O", "O", "O", "O", "O", "Cu", "Cu", "Cu", "Cu", "Cu", "Cu", "Cu", "Cu", "Cu", "Cu", "Cu", "Cu", "Cu", "Cu", "Cu", "Cu", "Cu", "Cu", "Au", "Au", "Au", "Au", "Au", "Au", "Cu", "Cu", "Cu", "Cu", "Cu", "Cu", "Cu", "Cu", "Cu", "Cu", "Cu", "Cu", "Cu", "Cu", "Cu", "Cu", "Cu", "Cu", "Au", "Au", "Au", "Au", "Au", "Au", "Cu", "Cu", "Cu", "Cu", "Cu", "Cu", "Cu", "Cu", "Cu", "Cu", "Cu", "Cu", "Cu", "Cu", "Cu", "Cu", "Cu", "Cu", "Au", "Au", "Au", "Au", "Au", "Au", "Cu", "Cu", "Cu", "Cu", "Cu", "Cu", "Cu", "Cu", "Cu", "Cu", "Cu", "Cu", "Cu", "Cu", "Cu", "Cu", "Cu", "Cu", "Au", "Au", "Au", "Au", "Au", "Au"], "positions_angstrom": [[-2.002, -2.045, 5.512], [-2.002, -10.233, 5.512], [-6.499, -2.046, 5.531], [-6.499, -10.234, 5.531], [-3.818, -4.444, 5.502], [-3.818, -12.632, 5.502], [-3.817, -7.837, 5.502], [-3.817, -16.025, 5.502], [-0.202, -3.688, 5.5], [-0.202, -11.875, 5.5], [-0.201, -0.404, 5.501], [-0.201, -8.591, 5.501], [-5.771, -6.141, 5.718], [-5.771, -14.328, 5.718], [-1.976, -6.14, 5.717], [-1.976, -14.328, 5.717], [-7.9, -6.14, 7.051], [-7.9, -14.328, 7.051], [-6.089, -3.747, 7.231], [-6.089, -11.935, 7.231], [-6.089, -0.345, 7.231], [-6.089, -8.532, 7.231], [-3.619, -2.046, 7.321], [-3.619, -10.234, 7.321], [-8.147, -8.173, 7.489], [-8.147, -16.361, 7.489], [-8.147, -4.107, 7.488], [-8.147, -12.295, 7.488], [-4.026, -8.193, 7.489], [-4.026, -0.005, 7.489], [-4.026, -4.088, 7.489], [-4.026, -12.275, 7.489], [-4.418, -6.141, 7.766], [-4.418, -14.328, 7.766], [-1.981, -4.418, 7.832], [-1.981, -12.606, 7.832], [-1.981, -7.863, 7.832], [-1.981, -16.05, 7.832], [-0.16, -2.047, 7.92], [-0.16, -10.234, 7.92], [-6.154, -2.03, 9.531], [-6.152, -10.248, 9.528], [-2.046, -2.05, 9.542], [-2.046, -10.231, 9.541], [-7.88, -4.456, 9.614], [-7.807, -12.526, 9.591], [-7.881, -7.822, 9.613], [-7.809, -16.131, 9.593], [-4.302, -3.801, 9.603], [-4.335, -12.018, 9.622], [-4.334, -0.261, 9.621], [-4.304, -8.48, 9.603], [-1.842, -6.141, 9.728], [-1.934, -14.33, 9.732], [-5.984, -6.142, 9.772], [-6.031, -14.33, 9.838], [-3.854, -6.141, 11.161], [-3.891, -14.328, 11.306], [-1.986, -3.911, 11.25], [-2.008, -12.098, 11.227], [-2.008, -0.184, 11.227], [-1.987, -8.371, 11.247], [-7.961, -2.051, 11.233], [-7.963, -10.23, 11.224], [-3.991, -8.178, 11.586], [-4.012, -0.012, 11.61], [-8.151, -8.215, 11.609], [-8.172, -16.374, 11.602], [-8.151, -4.069, 11.609], [-8.172, -12.281, 11.596], [-3.99, -4.107, 11.585], [-4.012, -12.269, 11.611], [-0.256, -6.142, 11.982], [-0.224, -14.328, 11.562], [-6.085, -4.448, 11.75], [-6.107, -12.592, 11.856], [-6.085, -7.835, 11.748], [-6.106, -16.066, 11.852], [-4.463, -2.066, 11.791], [-4.464, -10.216, 11.794], [-14.137, -7.532, 13.689], [-10.052, -20.987, 14.262], [-14.229, -12.931, 13.815], [-10.068, -10.255, 14.271], [-14.013, -18.508, 13.348], [-10.106, -15.786, 14.267], [-14.021, -10.166, 13.355], [-10.054, -7.674, 14.257], [-14.23, -15.729, 13.81], [-10.105, -12.873, 14.27], [-14.137, -21.132, 13.689], [-10.07, -18.406, 14.269], [-12.243, -8.853, 14.65], [-8.134, -6.144, 14.012], [-12.197, -14.33, 14.515], [-8.039, -11.604, 14.545], [-12.242, -19.808, 14.65], [-8.043, -17.053, 14.55], [-7.872, -8.995, 14.422], [-12.025, -6.143, 14.285], [-8.085, -14.331, 14.318], [-12.191, -11.583, 14.515], [-7.869, -19.66, 14.423], [-12.194, -17.075, 14.516], [-8.186, -7.481, 16.604], [-12.384, -21.267, 16.701], [-8.175, -13.038, 16.661], [-12.324, -10.273, 16.741], [-8.21, -18.487, 16.721], [-12.352, -15.714, 16.712], [-8.212, -10.172, 16.719], [-12.386, -7.391, 16.702], [-8.178, -15.619, 16.661], [-12.355, -12.944, 16.712], [-8.187, -21.176, 16.603], [-12.326, -18.384, 16.741], [-6.102, -8.853, 16.345], [-10.25, -6.142, 16.382], [-6.081, -14.33, 16.012], [-10.237, -11.595, 16.484], [-6.102, -19.806, 16.35], [-10.237, -17.063, 16.484], [-10.311, -8.836, 16.558], [-6.225, -6.14, 15.865], [-10.306, -14.327, 16.507], [-6.195, -11.579, 16.352], [-10.311, -19.819, 16.558], [-6.196, -17.075, 16.354], [-6.776, -10.234, 18.779], [-10.877, -7.505, 18.779], [-6.776, -15.692, 18.779], [-10.877, -12.963, 18.779], [-6.776, -21.151, 18.779], [-10.877, -18.422, 18.779], [-6.776, -7.505, 18.779], [-10.877, -21.151, 18.779], [-6.776, -12.963, 18.779], [-10.877, -10.234, 18.779], [-6.776, -18.422, 18.779], [-10.877, -15.692, 18.779], [-8.826, -8.87, 18.779], [-12.928, -6.14, 18.779], [-8.826, -14.328, 18.779], [-12.928, -11.599, 18.779], [-8.826, -19.786, 18.779], [-12.928, -17.057, 18.779], [-12.928, -8.87, 18.779], [-8.826, -6.14, 18.779], [-12.928, -14.328, 18.779], [-8.826, -11.599, 18.779], [-12.928, -19.786, 18.779], [-8.826, -17.057, 18.779], [-13.611, -7.505, 20.924], [-9.51, -21.151, 20.924], [-13.611, -12.963, 20.924], [-9.51, -10.234, 20.924], [-13.611, -18.422, 20.924], [-9.51, -15.692, 20.924], [-13.612, -10.234, 20.924], [-9.51, -7.505, 20.924], [-13.612, -15.692, 20.924], [-9.51, -12.963, 20.924], [-13.612, -21.151, 20.924], [-9.51, -18.422, 20.924], [-11.561, -8.87, 20.924], [-7.459, -6.14, 20.924], [-11.561, -14.328, 20.924], [-7.459, -11.599, 20.924], [-11.561, -19.786, 20.924], [-7.459, -17.057, 20.924], [-7.459, -8.87, 20.924], [-11.561, -6.14, 20.924], [-7.459, -14.328, 20.924], [-11.561, -11.599, 20.924], [-7.459, -19.786, 20.924], [-11.561, -17.057, 20.924]]}, "structure_relaxed_by_DFT": {"cell_angstrom": [[-8.203, 0.0, 0.0], [0.0, -16.375, 0.0], [0.0, 0.0, 26.424]], "elements": ["Sr", "Sr", "Sr", "Sr", "O", "O", "O", "O", "O", "O", "O", "O", "Sr", "Sr", "Sr", "Sr", "O", "O", "O", "O", "O", "O", "O", "O", "Zr", "Zr", "Zr", "Zr", "Zr", "Zr", "Zr", "Zr", "O", "O", "O", "O", "O", "O", "O", "O", "Sr", "Sr", "Sr", "Sr", "O", "O", "O", "O", "O", "O", "O", "O", "Sr", "Sr", "Sr", "Sr", "O", "O", "O", "O", "O", "O", "O", "O", "Zr", "Zr", "Zr", "Zr", "Zr", "Zr", "Zr", "Zr", "O", "O", "O", "O", "O", "O", "O", "O", "Cu", "Cu", "Cu", "Cu", "Cu", "Cu", "Cu", "Cu", "Cu", "Cu", "Cu", "Cu", "Cu", "Cu", "Cu", "Cu", "Cu", "Cu", "Au", "Au", "Au", "Au", "Au", "Au", "Cu", "Cu", "Cu", "Cu", "Cu", "Cu", "Cu", "Cu", "Cu", "Cu", "Cu", "Cu", "Cu", "Cu", "Cu", "Cu", "Cu", "Cu", "Au", "Au", "Au", "Au", "Au", "Au", "Cu", "Cu", "Cu", "Cu", "Cu", "Cu", "Cu", "Cu", "Cu", "Cu", "Cu", "Cu", "Cu", "Cu", "Cu", "Cu", "Cu", "Cu", "Au", "Au", "Au", "Au", "Au", "Au", "Cu", "Cu", "Cu", "Cu", "Cu", "Cu", "Cu", "Cu", "Cu", "Cu", "Cu", "Cu", "Cu", "Cu", "Cu", "Cu", "Cu", "Cu", "Au", "Au", "Au", "Au", "Au", "Au"], "positions_angstrom": [[-2.002, -2.045, 5.512], [-2.002, -10.233, 5.512], [-6.499, -2.046, 5.531], [-6.499, -10.234, 5.531], [-3.818, -4.444, 5.502], [-3.818, -12.632, 5.502], [-3.817, -7.837, 5.502], [-3.817, -16.025, 5.502], [-0.202, -3.688, 5.5], [-0.202, -11.875, 5.5], [-0.201, -0.404, 5.501], [-0.201, -8.591, 5.501], [-5.771, -6.141, 5.718], [-5.771, -14.328, 5.718], [-1.976, -6.14, 5.717], [-1.976, -14.328, 5.717], [-7.9, -6.14, 7.051], [-7.9, -14.328, 7.051], [-6.089, -3.747, 7.231], [-6.089, -11.935, 7.231], [-6.089, -0.345, 7.231], [-6.089, -8.532, 7.231], [-3.619, -2.046, 7.321], [-3.619, -10.234, 7.321], [-8.147, -8.173, 7.489], [-8.147, -16.361, 7.489], [-8.147, -4.107, 7.488], [-8.147, -12.295, 7.488], [-4.026, -8.193, 7.489], [-4.026, -0.005, 7.489], [-4.026, -4.088, 7.489], [-4.026, -12.275, 7.489], [-4.418, -6.141, 7.766], [-4.418, -14.328, 7.766], [-1.981, -4.418, 7.832], [-1.981, -12.606, 7.832], [-1.981, -7.863, 7.832], [-1.981, -16.05, 7.832], [-0.16, -2.047, 7.92], [-0.16, -10.234, 7.92], [-6.157, -2.032, 9.498], [-6.157, -10.25, 9.498], [-2.051, -2.051, 9.527], [-2.051, -10.231, 9.527], [-7.868, -4.472, 9.602], [-7.805, -12.558, 9.587], [-7.868, -7.809, 9.602], [-7.805, -16.099, 9.588], [-4.316, -3.789, 9.593], [-4.35, -12.018, 9.614], [-4.35, -0.264, 9.615], [-4.316, -8.492, 9.593], [-1.835, -6.14, 9.725], [-1.929, -14.328, 9.727], [-5.985, -6.141, 9.767], [-6.015, -14.328, 9.826], [-3.86, -6.141, 11.146], [-3.903, -14.328, 11.296], [-1.991, -3.913, 11.241], [-2.017, -12.089, 11.226], [-2.017, -0.192, 11.226], [-1.991, -8.368, 11.24], [-7.966, -2.05, 11.19], [-7.967, -10.231, 11.19], [-3.995, -8.176, 11.557], [-4.017, -0.016, 11.591], [-8.15, -8.218, 11.577], [-8.172, -16.375, 11.572], [-8.15, -4.064, 11.577], [-8.172, -12.282, 11.571], [-3.995, -4.106, 11.556], [-4.017, -12.265, 11.591], [-0.26, -6.141, 11.974], [-0.258, -14.328, 11.606], [-6.086, -4.457, 11.77], [-6.118, -12.585, 11.889], [-6.086, -7.825, 11.771], [-6.118, -16.07, 11.888], [-4.506, -2.071, 11.788], [-4.504, -10.211, 11.787], [-14.125, -7.523, 13.709], [-10.021, -21.017, 14.313], [-14.222, -12.961, 13.83], [-10.066, -10.25, 14.336], [-14.007, -18.509, 13.339], [-10.106, -15.801, 14.306], [-14.008, -10.15, 13.343], [-10.021, -7.639, 14.313], [-14.222, -15.696, 13.83], [-10.106, -12.858, 14.305], [-14.126, -21.136, 13.708], [-10.066, -18.407, 14.338], [-12.233, -8.849, 14.662], [-8.108, -6.141, 13.978], [-12.205, -14.329, 14.551], [-8.024, -11.599, 14.542], [-12.234, -19.809, 14.662], [-8.023, -17.059, 14.542], [-7.858, -9.002, 14.415], [-12.026, -6.141, 14.312], [-8.094, -14.329, 14.324], [-12.205, -11.575, 14.514], [-7.856, -19.656, 14.415], [-12.206, -17.084, 14.514], [-8.216, -7.488, 16.581], [-12.401, -21.268, 16.69], [-8.206, -13.032, 16.639], [-12.344, -10.276, 16.723], [-8.237, -18.48, 16.696], [-12.364, -15.722, 16.702], [-8.236, -10.177, 16.696], [-12.401, -7.391, 16.69], [-8.207, -15.626, 16.639], [-12.364, -12.936, 16.703], [-8.217, -21.17, 16.58], [-12.344, -18.382, 16.723], [-6.129, -8.848, 16.4], [-10.275, -6.142, 16.45], [-6.102, -14.329, 16.076], [-10.262, -11.591, 16.528], [-6.13, -19.81, 16.402], [-10.263, -17.066, 16.53], [-10.333, -8.84, 16.579], [-6.25, -6.141, 15.898], [-10.324, -14.329, 16.515], [-6.214, -11.583, 16.383], [-10.333, -19.818, 16.58], [-6.214, -17.075, 16.384], [-6.775, -10.236, 18.761], [-10.876, -7.506, 18.761], [-6.775, -15.694, 18.761], [-10.876, -12.965, 18.761], [-6.775, -21.152, 18.761], [-10.876, -18.423, 18.761], [-6.775, -7.506, 18.761], [-10.876, -21.152, 18.761], [-6.775, -12.965, 18.761], [-10.876, -10.236, 18.761], [-6.775, -18.423, 18.761], [-10.876, -15.694, 18.761], [-8.826, -8.871, 18.761], [-12.927, -6.142, 18.761], [-8.826, -14.329, 18.761], [-12.927, -11.6, 18.761], [-8.826, -19.788, 18.761], [-12.927, -17.058, 18.761], [-12.927, -8.871, 18.761], [-8.826, -6.142, 18.761], [-12.927, -14.329, 18.761], [-8.826, -11.6, 18.761], [-12.927, -19.788, 18.761], [-8.826, -17.058, 18.761], [-13.61, -7.506, 20.906], [-9.509, -21.152, 20.906], [-13.61, -12.965, 20.906], [-9.509, -10.236, 20.906], [-13.61, -18.423, 20.906], [-9.509, -15.694, 20.906], [-13.61, -10.236, 20.906], [-9.509, -7.506, 20.906], [-13.61, -15.694, 20.906], [-9.509, -12.965, 20.906], [-13.61, -21.152, 20.906], [-9.509, -18.423, 20.906], [-11.56, -8.871, 20.906], [-7.458, -6.142, 20.906], [-11.56, -14.329, 20.906], [-7.458, -11.6, 20.906], [-11.56, -19.788, 20.906], [-7.458, -17.059, 20.906], [-7.458, -8.871, 20.906], [-11.56, -6.142, 20.906], [-7.458, -14.329, 20.906], [-11.56, -11.6, 20.906], [-7.458, -19.788, 20.906], [-11.56, -17.058, 20.906]]}, "notes_on_the_results": {"warnings": ["The first layer has been pulled out of shape. For 2 of its 18 Cu, the nearest atom of the film's other layers is 3.34 Å away, against 2.54 Å as it was laid. Parting the film just behind that layer wasn't calculated."]}, "run_times": ["search of a film's placings with PET-MAD (176 atoms): 353 s on 16 vCPUs (AMD EPYC).", "r²SCAN+rVV10 relaxation of a slab, 5 runs (80 to 176 atoms): 98 to 2,073 s each on 16 vCPUs (AMD EPYC).", "r²SCAN+rVV10 levels of a slab (176 atoms): 215 s on 16 vCPUs (AMD EPYC)."]}